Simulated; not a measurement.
{"formula": "K2CaSn2S4", "space_group": "C2/m", "property": "band gap", "method": {"name": "HSE06, without phonons or spin–orbit coupling, but for the values that name the coupling", "program": "dft", "known_error": "In our tests on 150 semiconductors to which it gave 1 to 4 eV, HSE06 missed the measured gap by 0.3 eV on average, and was up to about 1 eV too narrow in ionic ones."}, "notes": ["HSE06's band edges were sought on its k-mesh, at points where the ground state's bands lie at or near their edges, and where its own levels pointed to a narrower gap. So a place that symmetry doesn't fix is usually taken from those bands, and is only rough.", "The change that spin–orbit coupling makes to the gap is from HSE06 made self-consistent with it.", "Coordinates of k are in the reciprocal axes of the conventional cell."], "structure": {"cell": {"a": 16.222, "b": 4.045, "c": 9.95, "beta": 125.04}, "sites": [["K", "4i", 0.1192, 0, 0.779], ["Ca", "2a", 0, 0, 0], ["Sn", "4i", 0.2881, 0, 0.6518], ["S", "4i", 0.2116, 0, 0.1709], ["S", "4i", 0.4711, 0, 0.7773]], "relaxed_in": "r²SCAN+rVV10", "starting_structure": "a calculated one from the Alexandria database"}, "values": {"band_gap_eV": 1.6, "gap_type": "indirect", "valence_top_at": "near k = (0.08, 0.09, −0.02)", "conduction_bottom_at": "near k = (0.32, 0, 0.05)", "least_direct_gap_eV": 1.66, "least_direct_gap_at": "Γ", "band_gap_with_spin_orbit_eV": 1.58, "least_direct_gap_with_spin_orbit_eV": 1.64}, "ground_state": {"method": "r²SCAN+rVV10", "program": "dft", "energy_above_hull_meV_per_atom": 48, "band_gap_eV": 1.32, "band_gap_with_spin_orbit_eV": 1.3, "magnetic_order": "none"}, "notes_on_the_results": {"notes": ["At their nearest, the two edges' k-points lie 0.21 Å⁻¹ apart."]}, "run_times": {"this_property": ["HSE06 single point with band energies, 2 runs (9 atoms): 10 s (24 k-points, bands at 2 k-points) and 15 s (81 k-points, bands at 6 k-points) on 16 vCPUs (AMD EPYC).", "HSE06+SOC single point with band energies (9 atoms, 24 k-points, bands at 2 k-points): 63 s on 16 vCPUs (AMD EPYC).", "Together these used 23 vCPU-minutes."]}}